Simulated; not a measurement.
{"material": "amorphous SiO₂/largely crystalline HfO₂ with an oxide layer of 75% Ge and 25% Zr", "family": "dipole layers between amorphous silica and largely crystalline hafnia", "design": {"dopant": "Zr", "codopant": "Ge", "share": 75}, "added_cations_1e14_per_cm2": {"Ge": 5.44, "Zr": 1.81}, "method": "Learned potentials made this structure. NEP89 quenched the two films, and PET-MAD relaxed them, and then, with every mass set to 25 u, melted the middle of the stack at 5000 K, held it at 3200 K for 4.5 ps, cooled it to 1400 K in 9 ps and then to 100 K, and relaxed it. r²SCAN at 500 eV (PAW, Γ point, dipole correction) then relaxed it for up to 12 steps, towards 0.12 eV/Å. Atoms tagged 0 stayed where the potentials put them, and those tagged 2 moved as one body. The undoped stacks' and crystalline oxides' values were calculated beforehand in the DFT code, with the same PAW files. A threshold shift is the vacuum step of a blank, which is the same stack with a layer of HfO₂, less this stack's.", "check_against_measurements": "This method missed its check: for six elements, differences between mean shifts were 0.32 V off, where 0.25 was allowed and predicting no change gives 0.44. That supports a large change's direction, and not its size. The other quantities are unchecked. No measured shift was compared for Ge. No measured shift was compared for Zr.", "limits": "There is no silicon channel, gate metal or fixed charge, and the layer was put at the interface by hand. The potentials have no explicit long-range electrostatics. PET-MAD's energies favour large dipoles more than r²SCAN's do, so it probably exaggerates differences between layers. The slab's free faces can set its gap. The melt's height is fixed by an assumed volume for each oxide, which the added thickness mostly repeats.", "note": "This is one small glass. Its step scatters from glass to glass by 0.6 to 1.2 V, depending on the layer, so only the mean of many is a prediction. A state's shares are as the DFT code divides it among the atoms, and another division would give other shares.", "zero_of_the_shifts": "The blank only adds HfO₂ to HfO₂, which should shift nothing, yet its vacuum step lies 0.26 ± 0.05 V from that of the stack with no layer, for an unknown cause. So the zero of these shifts is unsure by about that much, and those from the blank were mostly more negative than the measured ones. This layer's mean shift is negative from the blank and positive from the stack with no layer, so the calculation doesn't show which way it moves a threshold.", "threshold_shift_of_all_cells_V": {"mean": -0.076, "standard_error": 0.07, "cells": 124, "mean_from_the_stack_with_no_layer": 0.179}, "r2SCAN": {"vacuum_step_hafnia_less_silica_eV": -0.189, "slab_gap_eV": 3.595, "highest_filled_state_shares": {"O": 0.93, "Si": 0.0, "Hf": 0.07, "Zr": 0.0, "Ge": 0.0}, "lowest_empty_state_shares": {"O": 0.56, "Si": 0.03, "Hf": 0.18, "Zr": 0.07, "Ge": 0.16}, "threshold_shift_V": -0.265, "largest_force_left_eV_per_angstrom": 0.076, "dopants": {"Ge": {"effective_coordination_number": 3.95, "oxygen_bond_angstrom": 1.752, "share_of_its_oxygens_on_Si": 0.36, "share_of_its_oxygens_on_Hf": 0.45}, "Zr": {"effective_coordination_number": 5.16, "oxygen_bond_angstrom": 2.088, "share_of_its_oxygens_on_Si": 0.22, "share_of_its_oxygens_on_Hf": 0.44}}, "Si_O_Si_bridges": 41, "oxygens_on_one_Si": 14, "O_O_bonds": 0}, "structure_from_the_learned_potentials": {"cell_angstrom": [10.5, 10.5, 30.0], "elements": "O O Si Si Si O O O Si O O Si O O Si O Si O Si Si O O O O O Si O Si O O O O Si O Si Si O O Si O O O O Si O O O O O O Si O O Si O O O O O O Si O Si O Si Si O O O Si Si O O O O O O O Hf O O Hf O Hf O Hf Hf O Hf O Hf Hf O O Hf O O O Hf O O O O O O Hf O O Hf O O Hf O O Hf O Hf O Hf O Hf Hf Hf O Hf O Hf O O O Hf O O O O O O O O O Hf O O Hf O O O Zr Zr Ge Ge O O O Ge O Ge O O Ge O O O O Ge O O O", "tags": "111000111001100110111010000111100000001000100111101011110011111010111000221111211121221112211211222122211221112111112111122122111212121122111112111111111111111111111111", "positions_angstrom": [[5.1, 8.527, 10.431], [8.428, 1.749, 10.9], [1.367, 6.945, 11.234], [5.177, 0.056, 7.207], [10.236, 8.836, 7.592], [8.065, 0.122, 8.906], [4.924, 3.34, 10.61], [0.249, 0.795, 10.25], [5.14, 0.596, 12.879], [1.141, 4.42, 7.986], [4.697, 5.555, 6.026], [3.329, 3.428, 10.866], [1.018, 2.54, 14.049], [2.021, 5.082, 5.621], [1.091, 3.98, 6.42], [2.916, 7.403, 11.073], [4.514, 7.284, 11.263], [6.965, 6.523, 7.169], [9.078, 0.428, 10.219], [5.809, 4.584, 10.009], [1.073, 6.284, 9.766], [5.476, 10.496, 8.77], [8.44, 7.115, 9.588], [4.266, 1.364, 6.808], [8.49, 2.088, 7.177], [3.159, 6.142, 6.152], [2.283, 10.496, 5.836], [4.638, 10.044, 10.117], [3.045, 3.829, 12.475], [2.439, 2.121, 10.71], [7.175, 6.372, 13.542], [9.384, 10.019, 6.797], [2.674, 8.983, 6.35], [4.204, 9.258, 6.927], [2.622, 1.268, 6.82], [8.585, 3.684, 6.833], [8.774, 4.814, 8.014], [2.877, 6.382, 7.739], [1.858, 0.816, 9.936], [6.706, 0.15, 6.6], [2.934, 7.616, 5.468], [1.292, 8.655, 7.181], [2.144, 0.568, 15.607], [8.154, 0.487, 7.328], [1.854, 2.555, 6.241], [8.694, 9.567, 11.066], [2.925, 4.603, 9.856], [10.312, 8.866, 13.973], [7.365, 4.311, 10.377], [9.471, 7.399, 7.4], [4.254, 3.488, 13.591], [7.084, 4.106, 6.242], [4.838, 7.363, 12.867], [1.072, 1.758, 15.44], [5.198, 0.48, 11.289], [5.124, 4.823, 13.609], [10.009, 3.853, 5.987], [5.543, 4.683, 8.39], [3.98, 10.291, 13.65], [0.035, 7.853, 11.332], [9.377, 8.295, 10.299], [5.37, 6.654, 15.461], [6.835, 0.073, 15.061], [2.164, 1.002, 8.38], [5.582, 6.359, 13.884], [2.068, 5.464, 8.802], [3.703, 3.157, 15.05], [2.979, 10.135, 10.228], [7.8, 3.521, 13.02], [8.352, 6.4, 8.032], [6.032, 5.204, 6.916], [10.206, 9.215, 9.173], [9.305, 3.306, 22.887], [1.799, 10.166, 22.269], [8.539, 2.824, 17.684], [1.365, 6.22, 12.682], [4.781, 3.972, 19.682], [2.077, 10.128, 19.249], [3.242, 8.567, 22.717], [7.056, 1.631, 15.409], [7.549, 4.715, 20.921], [9.671, 8.239, 18.228], [9.884, 8.65, 24.532], [5.899, 3.668, 21.61], [1.83, 1.572, 24.194], [3.011, 1.53, 22.531], [3.433, 9.611, 15.443], [4.704, 5.654, 21.579], [1.222, 5.122, 17.238], [4.059, 3.348, 22.683], [8.616, 1.387, 22.683], [0.544, 10.462, 20.468], [9.792, 10.348, 18.776], [6.74, 4.723, 23.428], [5.846, 10.312, 21.677], [5.592, 9.845, 15.886], [9.696, 7.0, 22.646], [7.142, 7.713, 24.459], [5.867, 6.587, 23.507], [10.405, 6.54, 16.794], [9.81, 10.142, 22.392], [1.434, 3.522, 22.394], [1.911, 8.618, 24.347], [6.79, 2.113, 22.436], [10.093, 1.088, 15.616], [0.556, 6.893, 24.107], [1.653, 6.782, 22.408], [1.887, 1.661, 20.757], [8.558, 4.629, 19.203], [2.239, 4.931, 20.654], [1.822, 4.997, 24.417], [5.96, 9.214, 17.869], [2.419, 8.021, 15.066], [3.837, 8.974, 17.492], [8.259, 1.123, 19.132], [7.038, 2.677, 19.749], [8.649, 5.21, 22.648], [7.404, 6.95, 22.126], [0.775, 3.3, 20.5], [1.896, 6.408, 18.699], [0.729, 6.549, 20.449], [2.953, 5.143, 22.708], [0.442, 3.355, 24.088], [5.019, 9.572, 19.681], [8.312, 8.51, 23.054], [9.826, 1.39, 24.375], [3.866, 5.788, 19.704], [10.086, 4.898, 21.06], [9.693, 5.397, 14.166], [7.309, 10.303, 23.051], [5.211, 2.081, 19.031], [9.846, 5.181, 24.428], [3.708, 1.701, 17.745], [5.326, 8.358, 22.27], [7.54, 10.491, 20.54], [3.426, 4.69, 17.383], [3.872, 6.733, 23.769], [4.237, 10.491, 22.955], [6.546, 0.044, 13.486], [9.518, 6.454, 19.236], [5.612, 5.469, 17.053], [5.034, 6.806, 18.411], [4.737, 1.476, 20.873], [0.618, 10.24, 23.981], [10.123, 3.989, 11.681], [6.532, 0.65, 18.07], [5.691, 3.338, 17.177], [0.791, 4.368, 13.31], [0.633, 7.231, 14.943], [7.284, 2.94, 16.488], [3.334, 3.018, 16.727], [5.245, 5.952, 10.691], [0.087, 8.907, 16.524], [0.19, 8.453, 20.147], [3.358, 9.031, 19.212], [0.204, 4.039, 18.681], [8.499, 3.403, 11.403], [7.736, 8.436, 18.037], [5.052, 2.196, 13.129], [8.04, 4.932, 14.006], [1.5, 5.263, 15.197], [9.736, 1.803, 20.625], [7.322, 5.426, 17.972], [7.311, 4.45, 15.548], [9.825, 9.885, 15.28], [1.512, 2.891, 16.607], [3.097, 7.825, 20.528], [8.102, 9.698, 15.493]]}, "structure_after_r2SCAN": {"cell_angstrom": [10.5, 10.5, 30.0], "elements": "O O Si Si Si O O O Si O O Si O O Si O Si O Si Si O O O O O Si O Si O O O O Si O Si Si O O Si O O O O Si O O O O O O Si O O Si O O O O O O Si O Si O Si Si O O O Si Si O O O O O O O Hf O O Hf O Hf O Hf Hf O Hf O Hf Hf O O Hf O O O Hf O O O O O O Hf O O Hf O O Hf O O Hf O Hf O Hf O Hf Hf Hf O Hf O Hf O O O Hf O O O O O O O O O Hf O O Hf O O O Zr Zr Ge Ge O O O Ge O Ge O O Ge O O O O Ge O O O", "tags": "111000111001100110111010000111100000001000100111101011110011111010111000221111211121221112211211222122211221112111112111122122111212121122111112111111111111111111111111", "positions_angstrom": [[5.079, 8.485, 10.427], [8.425, 1.735, 10.899], [1.347, 6.912, 11.234], [5.177, 0.056, 7.207], [10.236, 8.836, 7.592], [8.065, 0.122, 8.906], [4.912, 3.313, 10.59], [0.247, 0.786, 10.249], [5.068, 0.534, 12.882], [1.141, 4.42, 7.986], [4.697, 5.555, 6.026], [3.32, 3.401, 10.859], [0.88, 2.46, 14.022], [2.021, 5.082, 5.621], [1.091, 3.98, 6.42], [2.897, 7.366, 11.082], [4.494, 7.249, 11.28], [6.965, 6.523, 7.169], [9.075, 0.419, 10.221], [5.796, 4.563, 10.01], [1.063, 6.288, 9.747], [5.476, 10.496, 8.77], [8.435, 7.115, 9.584], [4.266, 1.364, 6.808], [8.49, 2.088, 7.177], [3.159, 6.142, 6.152], [2.283, 10.496, 5.836], [4.622, 10.005, 10.103], [3.022, 3.781, 12.464], [2.455, 2.08, 10.704], [7.102, 6.294, 13.573], [9.384, 10.019, 6.797], [2.674, 8.983, 6.35], [4.204, 9.258, 6.927], [2.622, 1.268, 6.82], [8.585, 3.684, 6.833], [8.774, 4.814, 8.014], [2.877, 6.382, 7.739], [1.855, 0.788, 9.932], [6.706, 0.15, 6.6], [2.934, 7.616, 5.468], [1.292, 8.655, 7.181], [2.009, 0.463, 15.554], [8.154, 0.487, 7.328], [1.854, 2.555, 6.241], [8.691, 9.558, 11.062], [2.905, 4.583, 9.858], [10.189, 8.771, 13.977], [7.353, 4.294, 10.364], [9.471, 7.399, 7.4], [4.192, 3.41, 13.603], [7.084, 4.106, 6.242], [4.79, 7.301, 12.889], [0.944, 1.659, 15.404], [5.148, 0.435, 11.29], [5.043, 4.756, 13.711], [10.009, 3.853, 5.987], [5.543, 4.683, 8.39], [3.883, 10.246, 13.635], [0.026, 7.834, 11.331], [9.376, 8.289, 10.301], [5.304, 6.614, 15.506], [6.711, -0.034, 15.071], [2.164, 1.002, 8.38], [5.515, 6.301, 13.929], [2.068, 5.464, 8.802], [3.557, 3.014, 15.011], [2.96, 10.086, 10.19], [7.731, 3.47, 13.007], [8.352, 6.4, 8.032], [6.032, 5.204, 6.916], [10.206, 9.215, 9.173], [9.115, 3.106, 22.893], [1.609, 9.966, 22.274], [8.384, 2.677, 17.704], [1.323, 6.15, 12.654], [4.597, 3.797, 19.678], [1.902, 9.925, 19.25], [3.052, 8.367, 22.723], [6.921, 1.527, 15.41], [7.365, 4.513, 20.934], [9.5, 8.063, 18.233], [9.693, 8.45, 24.538], [5.714, 3.462, 21.638], [1.64, 1.372, 24.199], [2.82, 1.33, 22.536], [3.322, 9.531, 15.423], [4.531, 5.462, 21.608], [1.084, 4.985, 17.25], [3.869, 3.148, 22.689], [8.426, 1.187, 22.688], [0.372, 10.27, 20.475], [9.61, 10.151, 18.793], [6.55, 4.523, 23.434], [5.659, 10.123, 21.691], [5.462, 9.738, 15.876], [9.506, 6.8, 22.652], [6.952, 7.513, 24.464], [5.677, 6.387, 23.513], [10.281, 6.414, 16.816], [9.62, 9.942, 22.398], [1.244, 3.322, 22.4], [1.72, 8.418, 24.353], [6.597, 1.908, 22.455], [9.968, 0.99, 15.603], [0.366, 6.693, 24.113], [1.463, 6.582, 22.414], [1.718, 1.472, 20.758], [8.386, 4.448, 19.233], [2.073, 4.752, 20.658], [1.632, 4.797, 24.422], [5.802, 9.053, 17.854], [2.302, 7.946, 15.049], [3.682, 8.853, 17.466], [8.096, 0.951, 19.138], [6.866, 2.504, 19.743], [8.459, 5.01, 22.654], [7.208, 6.764, 22.123], [0.613, 3.116, 20.497], [1.75, 6.245, 18.712], [0.542, 6.356, 20.454], [2.763, 4.943, 22.714], [0.252, 3.155, 24.094], [4.858, 9.405, 19.672], [8.122, 8.31, 23.059], [9.635, 1.19, 24.381], [3.711, 5.623, 19.74], [9.9, 4.694, 21.058], [9.621, 5.344, 14.163], [7.119, 10.103, 23.057], [5.047, 1.915, 19.032], [9.656, 4.981, 24.434], [3.577, 1.558, 17.696], [5.136, 8.158, 22.276], [7.369, 10.358, 20.57], [3.291, 4.557, 17.359], [3.681, 6.533, 23.774], [4.047, 10.291, 22.961], [6.453, -0.065, 13.49], [9.345, 6.284, 19.244], [5.461, 5.354, 17.067], [4.851, 6.661, 18.425], [4.575, 1.314, 20.875], [0.427, 10.04, 23.987], [10.075, 3.98, 11.687], [6.377, 0.478, 18.078], [5.543, 3.215, 17.147], [0.751, 4.325, 13.33], [0.508, 7.162, 14.979], [7.151, 2.835, 16.49], [3.216, 2.894, 16.696], [5.227, 5.916, 10.713], [-0.077, 8.779, 16.526], [0.029, 8.265, 20.168], [3.203, 8.848, 19.196], [0.068, 3.898, 18.683], [8.466, 3.385, 11.408], [7.569, 8.255, 18.011], [5.016, 2.14, 13.127], [7.972, 4.856, 14.026], [1.398, 5.184, 15.195], [9.574, 1.632, 20.614], [7.139, 5.252, 18.022], [7.267, 4.349, 15.569], [9.695, 9.789, 15.285], [1.386, 2.778, 16.581], [2.944, 7.656, 20.537], [7.977, 9.6, 15.518]]}, "run_times": ["melt and quench of 2 cells with the learned potential PET-MAD, 64 runs (168 atoms): 2,061 to 5,232 s each on 4 vCPUs (AMD EPYC, Intel Xeon).", "r²SCAN relaxation, 128 runs (168 atoms): 105 to 713 s each on 16 vCPUs (AMD EPYC, Intel Xeon).", "HSE06 single point, 3 runs (168 atoms): 410 to 518 s each on 16 vCPUs (AMD EPYC)."]}